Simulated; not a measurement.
{"material": "amorphous Ta₀.₉Lu₀.₁O₂.₄ on GaN", "family": "amorphous insulators on GaN and silicon carbide", "design": {"channel": "GaN", "host": "Ta", "guest": "Lu", "share": 0.1, "nitrogen": 0}, "what": "one periodic stack of amorphous Ta₀.₉Lu₀.₁O₂.₄ and GaN(0001), with two interfaces", "formula": "Ga120Lu3Ta27H18N120O81", "method": "Quenched from the melt with the learned potential PET-MAD, and partly relaxed in r²SCAN with the channel's inner planes held. The barriers use this stack's line-up, HSE06 edges for the channel, and dielectric-dependent PBE0 edges for the vibrating glass. The channel is two mirrored halves, whose backs are capped with hydrogen and face each other across a gap.", "check_against_measurements": {"summary": "Barriers for holes were compared with 18 photoemission values from three groups, mostly of simple oxides on GaN. A change of insulator within one group's values was 0.63 eV off, against 1.03 eV for predicting no change, but among the metal oxides alone it was hardly better than predicting no change. Barriers for electrons failed the same check (1.6 eV off, no better than no change), and oxynitrides, the interface's own dipole and the other properties are unchecked.", "properties": {"barrier for holes": {"bar": "missed, with an error in a change of 0.63 eV, where 0.5 was allowed and predicting no change gives 1.03", "least_change_taken_as_resolved": "0.65 eV"}}, "failed": {"barrier for electrons": "an error in a change of 1.63 eV, against a bar of 0.50 and 1.60 for predicting no change"}}, "known_limit": "Against 12 measured cases on GaN and SiC, ten of this method's conduction edges were within about 0.8 eV, as often high as low. MgO's was about 3 eV too low, and that of an oxide of Al and Ti 1.5 eV too high. So a change in the barrier for electrons between insulators was no better than predicting none.", "caveats": ["By our own rule, a cell is partly crystallised if its cations' strongest Bragg peak is over half a perfect crystal's. Glassy ones have 0.15 to 0.4 of it, and some lie between.", "The hybrid's gaps of these glasses can miss those of real films by about 2 eV either way. Silica's is 9.9 eV against a measured 8.9 (Afanas'ev and Stesmans, 2000), and MgO's barriers on GaN are 2.3 eV for holes and 0.1 for electrons, against a measured 1.2 and 2.8 (Supardan and colleagues, 2019)."], "against_photoemission": "This very pair wasn't compared. In the check's Ta₂O₅ on GaN, the insulator's conduction edge over the channel's valence edge is 0.78 eV above one group's measured value, and the barrier for holes is 0.44 eV above one group's measured value. This design may miss by another amount.", "quench_ps": 13.8, "partly_crystallised": false, "strongest_bragg_peak_of_the_cations": 0.37, "barriers_ev": {"electrons": 1.332, "holes": 1.162}, "r2scan_gap_at_one_k_point_ev": 2.386, "largest_force_left_ev_angstrom": 0.157, "structure_from_learned_potential": {"lattice_angstrom": [[9.567, 5.524, 0.0], [-9.567, 5.524, 0.0], [0.0, 0.0, 44.552]], "sites_fractional": [["Ga", 0.9954, 0.5014, 0.6295], ["Ga", 0.1685, 0.8449, 0.6278], ["Ga", 0.002, 0.0061, 0.63], ["Ga", 0.1682, 0.3404, 0.6311], ["Ga", 0.334, 0.6758, 0.6307], ["Ga", 0.3379, 0.1739, 0.629], ["Ga", 0.4967, 0.5037, 0.6304], ["Ga", 0.6664, 0.8398, 0.6289], ["Ga", 0.4995, 0.007, 0.6268], ["Ga", 0.6673, 0.3492, 0.6269], ["Ga", 0.8328, 0.6707, 0.6314], ["Ga", 0.835, 0.1724, 0.6313], ["N", 0.1645, 0.672, 0.6171], ["N", 0.3359, 0.0088, 0.6132], ["N", 0.1691, 0.1736, 0.6162], ["N", 0.3312, 0.5075, 0.616], ["N", 0.4996, 0.8379, 0.6142], ["N", 0.4956, 0.3389, 0.6132], ["N", 0.6656, 0.6709, 0.617], ["N", 0.8344, 0.0059, 0.6159], ["N", 0.6709, 0.1784, 0.6168], ["N", 0.838, 0.5112, 0.6139], ["N", 0.9971, 0.8384, 0.6153], ["N", 0.0007, 0.3372, 0.6158], ["Ga", 0.1665, 0.6671, 0.5721], ["Ga", 0.3336, 0.0015, 0.5704], ["Ga", 0.1673, 0.1679, 0.572], ["Ga", 0.3329, 0.5007, 0.572], ["Ga", 0.4996, 0.8329, 0.571], ["Ga", 0.4987, 0.3338, 0.5705], ["Ga", 0.6667, 0.6666, 0.5722], ["Ga", 0.8338, 0.0009, 0.5718], ["Ga", 0.6681, 0.1686, 0.5718], ["Ga", 0.8347, 0.5023, 0.5709], ["Ga", 0.9989, 0.8338, 0.5716], ["Ga", 0.0002, 0.3335, 0.5719], ["N", 0.0, 0.5, 0.5571], ["N", 0.1667, 0.8333, 0.5571], ["N", 0.0, 0.0, 0.5571], ["N", 0.1667, 0.3333, 0.5571], ["N", 0.3333, 0.6667, 0.5571], ["N", 0.3333, 0.1667, 0.5571], ["N", 0.5, 0.5, 0.5571], ["N", 0.6667, 0.8333, 0.5571], ["N", 0.5, 0.0, 0.5571], ["N", 0.6667, 0.3333, 0.5571], ["N", 0.8333, 0.6667, 0.5571], ["N", 0.8333, 0.1667, 0.5571], ["Ga", 0.0, 0.5, 0.5132], ["Ga", 0.1667, 0.8333, 0.5132], ["Ga", 0.0, 0.0, 0.5132], ["Ga", 0.1667, 0.3333, 0.5132], ["Ga", 0.3333, 0.6667, 0.5132], ["Ga", 0.3333, 0.1667, 0.5132], ["Ga", 0.5, 0.5, 0.5132], ["Ga", 0.6667, 0.8333, 0.5132], ["Ga", 0.5, 0.0, 0.5132], ["Ga", 0.6667, 0.3333, 0.5132], ["Ga", 0.8333, 0.6667, 0.5132], ["Ga", 0.8333, 0.1667, 0.5132], ["N", 0.1667, 0.6667, 0.4988], ["N", 0.3333, 1.0, 0.4988], ["N", 0.1667, 0.1667, 0.4988], ["N", 0.3333, 0.5, 0.4988], ["N", 0.5, 0.8333, 0.4988], ["N", 0.5, 0.3333, 0.4988], ["N", 0.6667, 0.6667, 0.4988], ["N", 0.8333, 1.0, 0.4988], ["N", 0.6667, 0.1667, 0.4988], ["N", 0.8333, 0.5, 0.4988], ["N", 0.0, 0.8333, 0.4988], ["N", 1.0, 0.3333, 0.4988], ["Ga", 0.1667, 0.6667, 0.4549], ["Ga", 0.3333, 1.0, 0.4549], ["Ga", 0.1667, 0.1667, 0.4549], ["Ga", 0.3333, 0.5, 0.4549], ["Ga", 0.5, 0.8333, 0.4549], ["Ga", 0.5, 0.3333, 0.4549], ["Ga", 0.6667, 0.6667, 0.4549], ["Ga", 0.8333, 1.0, 0.4549], ["Ga", 0.6667, 0.1667, 0.4549], ["Ga", 0.8333, 0.5, 0.4549], ["Ga", 0.0, 0.8333, 0.4549], ["Ga", 1.0, 0.3333, 0.4549], ["N", 0.0, 0.5, 0.4405], ["N", 0.1667, 0.8333, 0.4405], ["N", 0.0, 0.0, 0.4405], ["N", 0.1667, 0.3333, 0.4405], ["N", 0.3333, 0.6667, 0.4405], ["N", 0.3333, 0.1667, 0.4405], ["N", 0.5, 0.5, 0.4405], ["N", 0.6667, 0.8333, 0.4405], ["N", 0.5, 0.0, 0.4405], ["N", 0.6667, 0.3333, 0.4405], ["N", 0.8333, 0.6667, 0.4405], ["N", 0.8333, 0.1667, 0.4405], ["Ga", 0.0, 0.5, 0.3966], ["Ga", 0.1667, 0.8333, 0.3966], ["Ga", 0.0, 0.0, 0.3966], ["Ga", 0.1667, 0.3333, 0.3966], ["Ga", 0.3333, 0.6667, 0.3966], ["Ga", 0.3333, 0.1667, 0.3966], ["Ga", 0.5, 0.5, 0.3966], ["Ga", 0.6667, 0.8333, 0.3966], ["Ga", 0.5, 0.0, 0.3966], ["Ga", 0.6667, 0.3333, 0.3966], ["Ga", 0.8333, 0.6667, 0.3966], ["Ga", 0.8333, 0.1667, 0.3966], ["N", 0.1667, 0.6667, 0.3822], ["N", 0.3333, 1.0, 0.3822], ["N", 0.1667, 0.1667, 0.3822], ["N", 0.3333, 0.5, 0.3822], ["N", 0.5, 0.8333, 0.3822], ["N", 0.5, 0.3333, 0.3822], ["N", 0.6667, 0.6667, 0.3822], ["N", 0.8333, 1.0, 0.3822], ["N", 0.6667, 0.1667, 0.3822], ["N", 0.8333, 0.5, 0.3822], ["N", 0.0, 0.8333, 0.3822], ["N", 1.0, 0.3333, 0.3822], ["H", 0.3333, 1.0, 0.3593], ["H", 0.1667, 0.1667, 0.3593], ["H", 0.3333, 0.5, 0.3593], ["H", 0.5, 0.8333, 0.3593], ["H", 0.6667, 0.6667, 0.3593], ["H", 0.6667, 0.1667, 0.3593], ["H", 0.8333, 0.5, 0.3593], ["H", 0.0, 0.8333, 0.3593], ["H", 1.0, 0.3333, 0.3593], ["Ga", 0.0051, 0.5015, 0.0009], ["Ga", 0.1658, 0.8317, 0.002], ["Ga", 0.0034, 0.0023, 0.0003], ["Ga", 0.1684, 0.3329, 0.0009], ["Ga", 0.3402, 0.6705, 0.0019], ["Ga", 0.3333, 0.165, 0.9992], ["Ga", 0.5019, 0.4976, 0.0002], ["Ga", 0.6734, 0.8325, 1.0], ["Ga", 0.5028, 0.0006, 0.0021], ["Ga", 0.669, 0.3318, 0.9986], ["Ga", 0.8347, 0.6632, 0.0008], ["Ga", 0.8348, 0.1649, 0.9968], ["N", 0.1706, 0.6671, 0.0155], ["N", 0.3334, 1.0, 0.015], ["N", 0.17, 0.1671, 0.0152], ["N", 0.3369, 0.5013, 0.0143], ["N", 0.5093, 0.8368, 0.0151], ["N", 0.5019, 0.3305, 0.0136], ["N", 0.6677, 0.6636, 0.0145], ["N", 0.8368, 0.0016, 0.0138], ["N", 0.6708, 0.1673, 0.0137], ["N", 0.8345, 0.4959, 0.0149], ["N", 0.9994, 0.8332, 0.0143], ["N", 0.9995, 0.3308, 0.0138], ["Ga", 0.1669, 0.6664, 0.0588], ["Ga", 0.3333, 0.0006, 0.0585], ["Ga", 0.1674, 0.1666, 0.0584], ["Ga", 0.3339, 0.5, 0.0583], ["Ga", 0.5018, 0.834, 0.0587], ["Ga", 0.5005, 0.3328, 0.0577], ["Ga", 0.6667, 0.6663, 0.0582], ["Ga", 0.8339, 0.001, 0.0577], ["Ga", 0.6683, 0.1676, 0.0577], ["Ga", 0.8331, 0.4988, 0.0583], ["Ga", 0.9996, 0.8335, 0.0583], ["Ga", 0.9992, 0.3322, 0.0577], ["N", 0.0, 0.5, 0.0727], ["N", 0.1667, 0.8333, 0.0727], ["N", 0.0, 0.0, 0.0727], ["N", 0.1667, 0.3333, 0.0727], ["N", 0.3333, 0.6667, 0.0727], ["N", 0.3333, 0.1667, 0.0727], ["N", 0.5, 0.5, 0.0727], ["N", 0.6667, 0.8333, 0.0727], ["N", 0.5, 0.0, 0.0727], ["N", 0.6667, 0.3333, 0.0727], ["N", 0.8333, 0.6667, 0.0727], ["N", 0.8333, 0.1667, 0.0727], ["Ga", 0.0, 0.5, 0.1166], ["Ga", 0.1667, 0.8333, 0.1166], ["Ga", 0.0, 0.0, 0.1166], ["Ga", 0.1667, 0.3333, 0.1166], ["Ga", 0.3333, 0.6667, 0.1166], ["Ga", 0.3333, 0.1667, 0.1166], ["Ga", 0.5, 0.5, 0.1166], ["Ga", 0.6667, 0.8333, 0.1166], ["Ga", 0.5, 0.0, 0.1166], ["Ga", 0.6667, 0.3333, 0.1166], ["Ga", 0.8333, 0.6667, 0.1166], ["Ga", 0.8333, 0.1667, 0.1166], ["N", 0.1667, 0.6667, 0.131], ["N", 0.3333, 1.0, 0.131], ["N", 0.1667, 0.1667, 0.131], ["N", 0.3333, 0.5, 0.131], ["N", 0.5, 0.8333, 0.131], ["N", 0.5, 0.3333, 0.131], ["N", 0.6667, 0.6667, 0.131], ["N", 0.8333, 1.0, 0.131], ["N", 0.6667, 0.1667, 0.131], ["N", 0.8333, 0.5, 0.131], ["N", 0.0, 0.8333, 0.131], ["N", 1.0, 0.3333, 0.131], ["Ga", 0.1667, 0.6667, 0.1749], ["Ga", 0.3333, 1.0, 0.1749], ["Ga", 0.1667, 0.1667, 0.1749], ["Ga", 0.3333, 0.5, 0.1749], ["Ga", 0.5, 0.8333, 0.1749], ["Ga", 0.5, 0.3333, 0.1749], ["Ga", 0.6667, 0.6667, 0.1749], ["Ga", 0.8333, 1.0, 0.1749], ["Ga", 0.6667, 0.1667, 0.1749], ["Ga", 0.8333, 0.5, 0.1749], ["Ga", 0.0, 0.8333, 0.1749], ["Ga", 1.0, 0.3333, 0.1749], ["N", 0.0, 0.5, 0.1893], ["N", 0.1667, 0.8333, 0.1893], ["N", 0.0, 0.0, 0.1893], ["N", 0.1667, 0.3333, 0.1893], ["N", 0.3333, 0.6667, 0.1893], ["N", 0.3333, 0.1667, 0.1893], ["N", 0.5, 0.5, 0.1893], ["N", 0.6667, 0.8333, 0.1893], ["N", 0.5, 0.0, 0.1893], ["N", 0.6667, 0.3333, 0.1893], ["N", 0.8333, 0.6667, 0.1893], ["N", 0.8333, 0.1667, 0.1893], ["Ga", 0.0, 0.5, 0.2332], ["Ga", 0.1667, 0.8333, 0.2332], ["Ga", 0.0, 0.0, 0.2332], ["Ga", 0.1667, 0.3333, 0.2332], ["Ga", 0.3333, 0.6667, 0.2332], ["Ga", 0.3333, 0.1667, 0.2332], ["Ga", 0.5, 0.5, 0.2332], ["Ga", 0.6667, 0.8333, 0.2332], ["Ga", 0.5, 0.0, 0.2332], ["Ga", 0.6667, 0.3333, 0.2332], ["Ga", 0.8333, 0.6667, 0.2332], ["Ga", 0.8333, 0.1667, 0.2332], ["N", 0.1667, 0.6667, 0.2475], ["N", 0.3333, 1.0, 0.2475], ["N", 0.1667, 0.1667, 0.2475], ["N", 0.3333, 0.5, 0.2475], ["N", 0.5, 0.8333, 0.2475], ["N", 0.5, 0.3333, 0.2475], ["N", 0.6667, 0.6667, 0.2475], ["N", 0.8333, 1.0, 0.2475], ["N", 0.6667, 0.1667, 0.2475], ["N", 0.8333, 0.5, 0.2475], ["N", 0.0, 0.8333, 0.2475], ["N", 1.0, 0.3333, 0.2475], ["H", 0.3333, 1.0, 0.2704], ["H", 0.1667, 0.1667, 0.2704], ["H", 0.3333, 0.5, 0.2704], ["H", 0.5, 0.8333, 0.2704], ["H", 0.6667, 0.6667, 0.2704], ["H", 0.6667, 0.1667, 0.2704], ["H", 0.8333, 0.5, 0.2704], ["H", 0.0, 0.8333, 0.2704], ["H", 1.0, 0.3333, 0.2704], ["O", 0.0133, 0.5108, 0.9595], ["Ta", 0.807, 0.5785, 0.8708], ["O", 0.4856, 0.9876, 0.6673], ["O", 0.3828, 0.3475, 0.7949], ["O", 0.3976, 0.4724, 0.7347], ["O", 0.882, 0.2076, 0.8662], ["O", 0.6723, 0.3229, 0.9559], ["O", 0.0032, 0.4645, 0.7906], ["O", 0.7638, 0.2716, 0.7441], ["O", 0.3497, 0.6941, 0.792], ["O", 0.1207, 0.6163, 0.8299], ["Ta", 0.0504, 0.9202, 0.8703], ["O", 0.656, 0.5639, 0.7145], ["O", 0.6275, 0.5064, 0.8531], ["O", 0.4656, 0.718, 0.7225], ["Ta", 0.1689, 0.6413, 0.7806], ["O", 0.8975, 0.5678, 0.723], ["O", 0.3041, 0.3859, 0.9114], ["O", 0.8679, 0.7184, 0.6725], ["Ta", 0.5182, 0.8054, 0.8182], ["O", 0.8197, 0.1447, 0.9556], ["O", 0.759, 0.8083, 0.7256], ["O", 0.1659, 0.8252, 0.8734], ["Ta", 0.5116, 0.1543, 0.9286], ["O", 0.6571, 0.4481, 0.6602], ["O", 0.4427, 0.4835, 0.6719], ["Ta", 0.5273, 0.3931, 0.6915], ["Ta", 0.8295, 0.9383, 0.7643], ["O", 0.0336, 0.2767, 0.8182], ["O", 0.3659, 0.7128, 0.9618], ["Ta", 0.5152, 0.8671, 0.6911], ["O", 0.9724, 0.0294, 0.8577], ["Ta", 0.5978, 0.1812, 0.8133], ["Ta", 0.2953, 0.2825, 0.756], ["O", 0.0038, 0.352, 0.7183], ["Ta", 0.8556, 0.5025, 0.9358], ["O", 0.377, 0.9798, 0.9112], ["O", 0.3972, 0.7691, 0.8527], ["O", 0.8452, 0.6324, 0.9609], ["Ta", 0.9825, 0.4031, 0.8371], ["O", 0.3272, 0.1686, 0.957], ["Ta", 0.557, 0.1554, 0.7338], ["O", 0.9037, 0.3632, 0.9158], ["Ta", 0.8365, 0.1688, 0.9133], ["O", 0.464, 0.2821, 0.7296], ["O", 0.5055, 0.1422, 0.7728], ["Ta", 0.2155, 0.6915, 0.8674], ["O", 0.4794, 0.0029, 0.9609], ["O", 0.1554, 0.3182, 0.7616], ["O", 0.9403, 0.4631, 0.6695], ["Lu", 0.9413, 0.2729, 0.7678], ["O", 0.9216, 0.8222, 0.7658], ["O", 0.3421, 0.6967, 0.6729], ["O", 0.5666, 0.6522, 0.905], ["O", 0.3594, 0.0196, 0.7184], ["Ta", 0.1658, 0.1669, 0.9349], ["Ta", 0.5572, 0.4791, 0.8115], ["O", 0.3703, 0.203, 0.6713], ["O", 0.1729, 0.3278, 0.9601], ["Ta", 0.5774, 0.6503, 0.7422], ["O", 0.7297, 0.9633, 0.9041], ["O", 0.2477, 0.6752, 0.9105], ["O", 0.6527, 0.8567, 0.6704], ["O", 0.5329, 0.9773, 0.8081], ["O", 0.1108, 0.4771, 0.8724], ["O", 0.0243, 0.0471, 0.6715], ["Ta", 0.3184, 0.8295, 0.9397], ["O", 0.1821, 0.6091, 0.7408], ["O", 0.504, 0.1668, 0.8457], ["O", 0.1479, 0.9721, 0.831], ["Ta", 0.7292, 0.8099, 0.919], ["O", 0.2173, 0.0878, 0.7695], ["O", 0.1557, 0.0515, 0.9017], ["O", 0.9541, 0.6108, 0.9027], ["O", 0.656, 0.2902, 0.6981], ["Lu", 0.1326, 0.4424, 0.9232], ["O", 0.5296, 0.6356, 0.8213], ["O", 0.8502, 0.4545, 0.8528], ["O", 0.1754, 0.8262, 0.9602], ["Ta", 0.0932, 0.9345, 0.7912], ["O", 0.7942, 0.2411, 0.8193], ["Ta", 0.8797, 0.7294, 0.713], ["O", 0.6534, 0.1614, 0.907], ["O", 0.0284, 0.2072, 0.9141], ["O", 0.7022, 0.9191, 0.8366], ["O", 0.1514, 0.3467, 0.6736], ["O", 0.1446, 0.7972, 0.7819], ["Ta", 0.2262, 0.0357, 0.6972], ["O", 0.1903, 0.9158, 0.6657], ["O", 0.1899, 0.183, 0.7159], ["O", 0.4726, 0.2785, 0.9083], ["Ta", 0.4947, 0.4589, 0.9185], ["O", 0.8033, 0.0717, 0.7862], ["O", 0.0334, 0.0303, 0.9592], ["Ta", 0.0092, 0.1809, 0.6956], ["O", 0.9113, 0.7423, 0.8487], ["O", 0.9184, 0.0849, 0.7341], ["Lu", 0.2615, 0.5293, 0.707], ["O", 0.7011, 0.508, 0.9098], ["O", 0.959, 0.0001, 0.8004], ["Ta", 0.8582, 0.3945, 0.7068], ["O", 0.5085, 0.4875, 0.9587], ["O", 0.6492, 0.3772, 0.8039], ["O", 0.7118, 0.8201, 0.9599], ["O", 0.5887, 0.0038, 0.7229], ["O", 0.6281, 0.5733, 0.7742], ["O", 0.8583, 0.169, 0.6732], ["Ta", 0.874, 0.09, 0.8322], ["O", 0.0578, 0.8838, 0.7163], ["O", 0.6345, 0.8087, 0.7728], ["O", 0.8842, 0.8153, 0.9008]]}, "structure_after_r2scan": {"lattice_angstrom": [[9.567, 5.524, 0.0], [-9.567, 5.524, 0.0], [0.0, 0.0, 44.552]], "sites_fractional": [["Ga", 0.9914, 0.4955, 0.63], ["Ga", 0.1651, 0.8388, 0.6277], ["Ga", 0.9991, 0.0009, 0.6297], ["Ga", 0.1651, 0.3348, 0.6312], ["Ga", 0.3303, 0.6703, 0.6306], ["Ga", 0.3347, 0.1684, 0.6291], ["Ga", 0.4933, 0.498, 0.6309], ["Ga", 0.6634, 0.8346, 0.6291], ["Ga", 0.4967, 0.0016, 0.6275], ["Ga", 0.6644, 0.3438, 0.627], ["Ga", 0.8303, 0.6663, 0.6317], ["Ga", 0.8326, 0.1671, 0.6311], ["N", 0.1609, 0.6663, 0.617], ["N", 0.3335, 0.0039, 0.6135], ["N", 0.1666, 0.1691, 0.6161], ["N", 0.3283, 0.5026, 0.6161], ["N", 0.4969, 0.8331, 0.6143], ["N", 0.4927, 0.3343, 0.6133], ["N", 0.6628, 0.6657, 0.6172], ["N", 0.8313, 0.0007, 0.6158], ["N", 0.6679, 0.1732, 0.6169], ["N", 0.8349, 0.5067, 0.6141], ["N", 0.9943, 0.8337, 0.6152], ["N", 0.9981, 0.3326, 0.6158], ["Ga", 0.166, 0.6662, 0.5721], ["Ga", 0.3336, 0.0012, 0.5706], ["Ga", 0.1671, 0.1675, 0.572], ["Ga", 0.3325, 0.5001, 0.5722], ["Ga", 0.4993, 0.8325, 0.5711], ["Ga", 0.4983, 0.3334, 0.5707], ["Ga", 0.6663, 0.6659, 0.5724], ["Ga", 0.8333, 0.0002, 0.5718], ["Ga", 0.6676, 0.1678, 0.5719], ["Ga", 0.8344, 0.502, 0.5711], ["Ga", 0.9985, 0.8332, 0.5716], ["Ga", 0.0001, 0.3332, 0.572], ["N", 0.0, 0.5, 0.5571], ["N", 0.1667, 0.8333, 0.5571], ["N", 0.0, 0.0, 0.5571], ["N", 0.1667, 0.3333, 0.5571], ["N", 0.3333, 0.6667, 0.5571], ["N", 0.3333, 0.1667, 0.5571], ["N", 0.5, 0.5, 0.5571], ["N", 0.6667, 0.8333, 0.5571], ["N", 0.5, 0.0, 0.5571], ["N", 0.6667, 0.3333, 0.5571], ["N", 0.8333, 0.6667, 0.5571], ["N", 0.8333, 0.1667, 0.5571], ["Ga", 0.0, 0.5, 0.5132], ["Ga", 0.1667, 0.8333, 0.5132], ["Ga", 0.0, 0.0, 0.5132], ["Ga", 0.1667, 0.3333, 0.5132], ["Ga", 0.3333, 0.6667, 0.5132], ["Ga", 0.3333, 0.1667, 0.5132], ["Ga", 0.5, 0.5, 0.5132], ["Ga", 0.6667, 0.8333, 0.5132], ["Ga", 0.5, 0.0, 0.5132], ["Ga", 0.6667, 0.3333, 0.5132], ["Ga", 0.8333, 0.6667, 0.5132], ["Ga", 0.8333, 0.1667, 0.5132], ["N", 0.1667, 0.6667, 0.4988], ["N", 0.3333, 1.0, 0.4988], ["N", 0.1667, 0.1667, 0.4988], ["N", 0.3333, 0.5, 0.4988], ["N", 0.5, 0.8333, 0.4988], ["N", 0.5, 0.3333, 0.4988], ["N", 0.6667, 0.6667, 0.4988], ["N", 0.8333, 1.0, 0.4988], ["N", 0.6667, 0.1667, 0.4988], ["N", 0.8333, 0.5, 0.4988], ["N", 0.0, 0.8333, 0.4988], ["N", 1.0, 0.3333, 0.4988], ["Ga", 0.1667, 0.6667, 0.4549], ["Ga", 0.3333, 1.0, 0.4549], ["Ga", 0.1667, 0.1667, 0.4549], ["Ga", 0.3333, 0.5, 0.4549], ["Ga", 0.5, 0.8333, 0.4549], ["Ga", 0.5, 0.3333, 0.4549], ["Ga", 0.6667, 0.6667, 0.4549], ["Ga", 0.8333, 1.0, 0.4549], ["Ga", 0.6667, 0.1667, 0.4549], ["Ga", 0.8333, 0.5, 0.4549], ["Ga", 0.0, 0.8333, 0.4549], ["Ga", 1.0, 0.3333, 0.4549], ["N", 0.0, 0.5, 0.4405], ["N", 0.1667, 0.8333, 0.4405], ["N", 0.0, 0.0, 0.4405], ["N", 0.1667, 0.3333, 0.4405], ["N", 0.3333, 0.6667, 0.4405], ["N", 0.3333, 0.1667, 0.4405], ["N", 0.5, 0.5, 0.4405], ["N", 0.6667, 0.8333, 0.4405], ["N", 0.5, 0.0, 0.4405], ["N", 0.6667, 0.3333, 0.4405], ["N", 0.8333, 0.6667, 0.4405], ["N", 0.8333, 0.1667, 0.4405], ["Ga", 0.0, 0.5, 0.3966], ["Ga", 0.1667, 0.8333, 0.3966], ["Ga", 0.0, 0.0, 0.3966], ["Ga", 0.1667, 0.3333, 0.3966], ["Ga", 0.3333, 0.6667, 0.3966], ["Ga", 0.3333, 0.1667, 0.3966], ["Ga", 0.5, 0.5, 0.3966], ["Ga", 0.6667, 0.8333, 0.3966], ["Ga", 0.5, 0.0, 0.3966], ["Ga", 0.6667, 0.3333, 0.3966], ["Ga", 0.8333, 0.6667, 0.3966], ["Ga", 0.8333, 0.1667, 0.3966], ["N", 0.1667, 0.6667, 0.3822], ["N", 0.3333, 1.0, 0.3822], ["N", 0.1667, 0.1667, 0.3822], ["N", 0.3333, 0.5, 0.3822], ["N", 0.5, 0.8333, 0.3822], ["N", 0.5, 0.3333, 0.3822], ["N", 0.6667, 0.6667, 0.3822], ["N", 0.8333, 1.0, 0.3822], ["N", 0.6667, 0.1667, 0.3822], ["N", 0.8333, 0.5, 0.3822], ["N", 0.0, 0.8333, 0.3822], ["N", 1.0, 0.3333, 0.3822], ["H", 0.3333, 1.0, 0.3593], ["H", 0.1667, 0.1667, 0.3593], ["H", 0.3333, 0.5, 0.3593], ["H", 0.5, 0.8333, 0.3593], ["H", 0.6667, 0.6667, 0.3593], ["H", 0.6667, 0.1667, 0.3593], ["H", 0.8333, 0.5, 0.3593], ["H", 0.0, 0.8333, 0.3593], ["H", 1.0, 0.3333, 0.3593], ["Ga", 0.0047, 0.4997, 0.001], ["Ga", 0.1663, 0.8304, 0.0017], ["Ga", 0.0037, 0.0008, 0.0001], ["Ga", 0.1684, 0.3308, 0.0008], ["Ga", 0.3401, 0.669, 0.002], ["Ga", 0.3335, 0.164, 0.9992], ["Ga", 0.5016, 0.4962, 0.9997], ["Ga", 0.6733, 0.8309, 0.0002], ["Ga", 0.5022, 0.9988, 0.0018], ["Ga", 0.6687, 0.3299, 0.9986], ["Ga", 0.8346, 0.6616, 0.0003], ["Ga", 0.8339, 0.1622, 0.9969], ["N", 0.1706, 0.6659, 0.0155], ["N", 0.3335, 0.9986, 0.0149], ["N", 0.1702, 0.1654, 0.0152], ["N", 0.3369, 0.4997, 0.0142], ["N", 0.5092, 0.8356, 0.015], ["N", 0.502, 0.3296, 0.0135], ["N", 0.6678, 0.6616, 0.0144], ["N", 0.8373, 0.0001, 0.0139], ["N", 0.6703, 0.1655, 0.0137], ["N", 0.8343, 0.4945, 0.0148], ["N", 0.9997, 0.8315, 0.014], ["N", 0.9992, 0.3288, 0.0137], ["Ga", 0.1668, 0.6664, 0.0588], ["Ga", 0.3333, 0.0005, 0.0584], ["Ga", 0.1674, 0.1665, 0.0584], ["Ga", 0.3339, 0.4997, 0.0582], ["Ga", 0.5018, 0.8341, 0.0586], ["Ga", 0.5004, 0.3326, 0.0576], ["Ga", 0.6667, 0.6658, 0.0581], ["Ga", 0.834, 0.0008, 0.0578], ["Ga", 0.6682, 0.1674, 0.0577], ["Ga", 0.833, 0.4987, 0.0582], ["Ga", 0.9995, 0.8333, 0.0581], ["Ga", 0.9992, 0.332, 0.0577], ["N", 0.0, 0.5, 0.0727], ["N", 0.1667, 0.8333, 0.0727], ["N", 0.0, 0.0, 0.0727], ["N", 0.1667, 0.3333, 0.0727], ["N", 0.3333, 0.6667, 0.0727], ["N", 0.3333, 0.1667, 0.0727], ["N", 0.5, 0.5, 0.0727], ["N", 0.6667, 0.8333, 0.0727], ["N", 0.5, 0.0, 0.0727], ["N", 0.6667, 0.3333, 0.0727], ["N", 0.8333, 0.6667, 0.0727], ["N", 0.8333, 0.1667, 0.0727], ["Ga", 0.0, 0.5, 0.1166], ["Ga", 0.1667, 0.8333, 0.1166], ["Ga", 0.0, 0.0, 0.1166], ["Ga", 0.1667, 0.3333, 0.1166], ["Ga", 0.3333, 0.6667, 0.1166], ["Ga", 0.3333, 0.1667, 0.1166], ["Ga", 0.5, 0.5, 0.1166], ["Ga", 0.6667, 0.8333, 0.1166], ["Ga", 0.5, 0.0, 0.1166], ["Ga", 0.6667, 0.3333, 0.1166], ["Ga", 0.8333, 0.6667, 0.1166], ["Ga", 0.8333, 0.1667, 0.1166], ["N", 0.1667, 0.6667, 0.131], ["N", 0.3333, 1.0, 0.131], ["N", 0.1667, 0.1667, 0.131], ["N", 0.3333, 0.5, 0.131], ["N", 0.5, 0.8333, 0.131], ["N", 0.5, 0.3333, 0.131], ["N", 0.6667, 0.6667, 0.131], ["N", 0.8333, 1.0, 0.131], ["N", 0.6667, 0.1667, 0.131], ["N", 0.8333, 0.5, 0.131], ["N", 0.0, 0.8333, 0.131], ["N", 1.0, 0.3333, 0.131], ["Ga", 0.1667, 0.6667, 0.1749], ["Ga", 0.3333, 1.0, 0.1749], ["Ga", 0.1667, 0.1667, 0.1749], ["Ga", 0.3333, 0.5, 0.1749], ["Ga", 0.5, 0.8333, 0.1749], ["Ga", 0.5, 0.3333, 0.1749], ["Ga", 0.6667, 0.6667, 0.1749], ["Ga", 0.8333, 1.0, 0.1749], ["Ga", 0.6667, 0.1667, 0.1749], ["Ga", 0.8333, 0.5, 0.1749], ["Ga", 0.0, 0.8333, 0.1749], ["Ga", 1.0, 0.3333, 0.1749], ["N", 0.0, 0.5, 0.1893], ["N", 0.1667, 0.8333, 0.1893], ["N", 0.0, 0.0, 0.1893], ["N", 0.1667, 0.3333, 0.1893], ["N", 0.3333, 0.6667, 0.1893], ["N", 0.3333, 0.1667, 0.1893], ["N", 0.5, 0.5, 0.1893], ["N", 0.6667, 0.8333, 0.1893], ["N", 0.5, 0.0, 0.1893], ["N", 0.6667, 0.3333, 0.1893], ["N", 0.8333, 0.6667, 0.1893], ["N", 0.8333, 0.1667, 0.1893], ["Ga", 0.0, 0.5, 0.2332], ["Ga", 0.1667, 0.8333, 0.2332], ["Ga", 0.0, 0.0, 0.2332], ["Ga", 0.1667, 0.3333, 0.2332], ["Ga", 0.3333, 0.6667, 0.2332], ["Ga", 0.3333, 0.1667, 0.2332], ["Ga", 0.5, 0.5, 0.2332], ["Ga", 0.6667, 0.8333, 0.2332], ["Ga", 0.5, 0.0, 0.2332], ["Ga", 0.6667, 0.3333, 0.2332], ["Ga", 0.8333, 0.6667, 0.2332], ["Ga", 0.8333, 0.1667, 0.2332], ["N", 0.1667, 0.6667, 0.2475], ["N", 0.3333, 1.0, 0.2475], ["N", 0.1667, 0.1667, 0.2475], ["N", 0.3333, 0.5, 0.2475], ["N", 0.5, 0.8333, 0.2475], ["N", 0.5, 0.3333, 0.2475], ["N", 0.6667, 0.6667, 0.2475], ["N", 0.8333, 1.0, 0.2475], ["N", 0.6667, 0.1667, 0.2475], ["N", 0.8333, 0.5, 0.2475], ["N", 0.0, 0.8333, 0.2475], ["N", 1.0, 0.3333, 0.2475], ["H", 0.3333, 1.0, 0.2704], ["H", 0.1667, 0.1667, 0.2704], ["H", 0.3333, 0.5, 0.2704], ["H", 0.5, 0.8333, 0.2704], ["H", 0.6667, 0.6667, 0.2704], ["H", 0.6667, 0.1667, 0.2704], ["H", 0.8333, 0.5, 0.2704], ["H", 0.0, 0.8333, 0.2704], ["H", 1.0, 0.3333, 0.2704], ["O", 0.0114, 0.5057, 0.9596], ["Ta", 0.7933, 0.5531, 0.8702], ["O", 0.4847, 0.976, 0.6677], ["O", 0.3667, 0.3218, 0.7956], ["O", 0.3875, 0.451, 0.7343], ["O", 0.8798, 0.1964, 0.8667], ["O", 0.6721, 0.3188, 0.956], ["O", 0.991, 0.4434, 0.7911], ["O", 0.7563, 0.2536, 0.744], ["O", 0.3384, 0.6726, 0.7926], ["O", 0.115, 0.5964, 0.83], ["Ta", 0.0435, 0.9069, 0.8717], ["O", 0.6471, 0.5449, 0.7151], ["O", 0.6101, 0.4778, 0.8538], ["O", 0.4563, 0.698, 0.7221], ["Ta", 0.1567, 0.6204, 0.7812], ["O", 0.8898, 0.5515, 0.7235], ["O", 0.3009, 0.379, 0.911], ["O", 0.8599, 0.7034, 0.6732], ["Ta", 0.5069, 0.7816, 0.8182], ["O", 0.816, 0.136, 0.9557], ["O", 0.7457, 0.7881, 0.7256], ["O", 0.1565, 0.8093, 0.8733], ["Ta", 0.5072, 0.1459, 0.9279], ["O", 0.65, 0.433, 0.661], ["O", 0.4378, 0.4706, 0.672], ["Ta", 0.5187, 0.376, 0.6918], ["Ta", 0.8174, 0.9187, 0.7639], ["O", 0.0229, 0.2551, 0.8176], ["O", 0.3657, 0.7077, 0.9617], ["Ta", 0.5075, 0.8506, 0.6914], ["O", 0.9635, 0.013, 0.858], ["Ta", 0.5851, 0.1568, 0.8137], ["Ta", 0.2854, 0.2611, 0.7559], ["O", 0.9961, 0.3347, 0.7181], ["Ta", 0.8514, 0.4934, 0.9362], ["O", 0.3758, 0.9712, 0.9106], ["O", 0.3884, 0.7484, 0.853], ["O", 0.8428, 0.6272, 0.9604], ["Ta", 0.9747, 0.3815, 0.8378], ["O", 0.3272, 0.1638, 0.9571], ["Ta", 0.5497, 0.137, 0.7338], ["O", 0.9012, 0.3543, 0.9167], ["Ta", 0.8334, 0.1598, 0.9134], ["O", 0.4535, 0.2614, 0.7298], ["O", 0.497, 0.1209, 0.7728], ["Ta", 0.2069, 0.6754, 0.8674], ["O", 0.4776, 0.9978, 0.9605], ["O", 0.1461, 0.2978, 0.7612], ["O", 0.9325, 0.4499, 0.6697], ["Lu", 0.9331, 0.2539, 0.7676], ["O", 0.9078, 0.8003, 0.7649], ["O", 0.3343, 0.6838, 0.6728], ["O", 0.5714, 0.6457, 0.9043], ["O", 0.3518, 0.0, 0.7183], ["Ta", 0.1665, 0.1619, 0.9345], ["Ta", 0.5415, 0.4518, 0.8119], ["O", 0.3637, 0.1882, 0.6714], ["O", 0.1732, 0.3227, 0.9602], ["Ta", 0.5663, 0.6292, 0.7426], ["O", 0.7251, 0.9547, 0.9042], ["O", 0.2419, 0.6651, 0.9107], ["O", 0.6448, 0.8406, 0.6706], ["O", 0.5214, 0.9543, 0.8083], ["O", 0.104, 0.4625, 0.8731], ["O", 0.0193, 0.0339, 0.6711], ["Ta", 0.3165, 0.8219, 0.9394], ["O", 0.1715, 0.5874, 0.7415], ["O", 0.4868, 0.142, 0.8453], ["O", 0.1313, 0.9478, 0.8309], ["Ta", 0.7303, 0.8049, 0.9198], ["O", 0.2051, 0.0664, 0.7695], ["O", 0.1573, 0.0482, 0.9011], ["O", 0.9441, 0.5948, 0.9015], ["O", 0.6484, 0.275, 0.6987], ["Lu", 0.1293, 0.4351, 0.9235], ["O", 0.5214, 0.6142, 0.8217], ["O", 0.8431, 0.4369, 0.8508], ["O", 0.175, 0.8209, 0.96], ["Ta", 0.0794, 0.913, 0.7912], ["O", 0.7811, 0.2152, 0.8206], ["Ta", 0.871, 0.713, 0.7139], ["O", 0.6519, 0.1569, 0.9068], ["O", 0.0254, 0.1985, 0.9145], ["O", 0.6929, 0.9, 0.8364], ["O", 0.1449, 0.3322, 0.6734], ["O", 0.1293, 0.774, 0.7817], ["Ta", 0.2191, 0.0188, 0.6975], ["O", 0.1856, 0.8994, 0.666], ["O", 0.1815, 0.1661, 0.7157], ["O", 0.4671, 0.27, 0.9081], ["Ta", 0.4918, 0.4527, 0.9179], ["O", 0.7942, 0.0536, 0.7859], ["O", 0.0358, 0.0268, 0.9592], ["Ta", 0.0014, 0.1652, 0.6955], ["O", 0.8902, 0.7266, 0.8522], ["O", 0.9084, 0.0644, 0.7332], ["Lu", 0.2546, 0.5131, 0.7071], ["O", 0.6956, 0.4938, 0.9098], ["O", 0.9414, 0.9732, 0.8005], ["Ta", 0.851, 0.379, 0.7071], ["O", 0.5062, 0.4826, 0.9581], ["O", 0.6377, 0.3548, 0.8041], ["O", 0.709, 0.816, 0.9604], ["O", 0.5806, 0.9843, 0.7238], ["O", 0.611, 0.5471, 0.7745], ["O", 0.8527, 0.1553, 0.6728], ["Ta", 0.863, 0.0701, 0.8323], ["O", 0.0505, 0.8673, 0.7161], ["O", 0.6234, 0.7875, 0.7732], ["O", 0.895, 0.8224, 0.9049]]}, "definitions": "The barrier for holes is the channel's valence edge less the insulator's, and that for electrons is the insulator's conduction edge less the channel's. By our own rule, the glass's valence edge passes over one filled level for every 20 anions, which in oxides usually puts it 0.2 to 0.7 eV under the highest, and with nitrogen can put it further. Its conduction edge passes over up to as many empty levels that are spread over fewer than ten atoms.", "run_times": ["r²SCAN and HSE06 on the channel's crystal (4 atoms): 11 s on 16 vCPUs (Intel Xeon).", "melt, quench and vibrations of the glass with PET-MAD, 6 runs (102 atoms): 1,848 to 4,160 s each on 4 vCPUs (AMD EPYC).", "r²SCAN relaxation of the glass in the DFT code, 6 runs (102 atoms): 271 to 751 s each on 16 vCPUs (Intel Xeon).", "levels of the glass in the DFT code, once with HSE06 and twice with dielectric-dependent PBE0, 6 runs (102 atoms): 366 to 1,119 s each on 16 vCPUs (Intel Xeon).", "melt and quench of the insulator on the channel with PET-MAD, 10 runs (279 atoms): 1,160 to 2,276 s each on 16 vCPUs (AMD EPYC).", "r²SCAN relaxation of the stack in the DFT code, 10 runs (369 atoms): 397 to 1,451 s each on 16 vCPUs (Intel Xeon)."]}